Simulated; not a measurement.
{"film": "amorphous InGaZnO₄ of low density (5.24 g/cm³)", "defect": "an oxygen vacancy", "method": "Plane-wave PAW DFT in VASP 6.6.1, with the potentials In_d, Ga_d_GW, Zn, O and H, at 450 eV, in a periodic amorphous cell of about 72 metal atoms, made self-consistent at the one k-point (¼, ¼, ¼). Each run begins with a rough one in PBEsol, which in a charged cell gives a BRMIX warning, as it starts from neutral atoms. Every run is a single point at a structure that r²SCAN relaxed in our DFT code, in a cell that a learned potential had quenched. A defect's structure is a minimum from a search about one site. It needn't be the lowest there, nor its charge the stable one. The cell has one defect for about 100 O, and a uniform background cancels any charge. Its O are matched to the perfect film's by the least movement, which also names any vacant site, and a distance from the defect is from the nearest of that site and its H. r²SCAN and LAK are meta-GGAs, and HSE06 is a screened hybrid. A quadrupole coupling, as NMR sees it, is C_Q = eQV_zz/h, where V_zz is the largest principal value in size of the electric field gradient at the nucleus, with the atoms at rest and no spin. η is that tensor's asymmetry, from 0 to 1, and near 1 the sign of C_Q means little. Q is 2.85783 for ²H, −25.58 for ¹⁷O, 772 for ¹¹⁵In, 107 for ⁷¹Ga and 122 for ⁶⁷Zn, in mb (Pyykkö, Mol. Phys. 116, 1328, 2018), the last good to 8%. The cores are frozen, so their polarisation is left out. The atoms described are any H, any hydroxyl's O, the nearest metal to any H on metal and, where electrons are trapped, the nearby metal or pair of metals whose spheres gain most s electrons in r²SCAN. Beside an H, those must also match the metals that hold the electrons in our DFT code. If that leaves no O or no metal, the most changed one is added, which is that within 4 Å whose 1s level the defect moves most, up or down. In, Ga and Zn count as bonded to O within 2.65, 2.35 and 2.5 Å, and to H within 2.45, 2.2 and 2.25, and H to O within 1.3.", "film's_making": "The film is modelled by 8 cubic, periodic and stoichiometric cells of 168 atoms, with no surface and no hydrogen of their own. A learned potential cooled each from a melt, at 10 K/ps from 1,900 to 700 K, in a swollen box that it then released, which left it less dense, with wider voids. r²SCAN relaxed the cells to zero pressure, though a cube keeps a shear stress of about 1 GPa, and aged them: it put a vacancy (neutral, and +2) or a proton at each O, or a hydride beside each metal atom, relaxed, undid that and relaxed again, and kept any form that was over 0.04 eV lower with no O–O or metal–metal bond. A wider search can still find lower ones. A sputtered or ALD film isn't made so, and its structure may differ.", "known_errors": "Against PySCF's r²SCAN with all electrons in 11 small molecules, the gradients at In, Ga and Zn were on average 10 to 12% too small with the usual potentials, and 2 to 4% with semicore ones, which free the next s and p shells. With either they were about 4% too small at O, and 3% too large at H. In four cells of amorphous InGaZnO₄, semicore potentials raised In's by 10%, Ga's by 9% and Zn's by 4%. No value here is corrected for that. In five defects' cells with the usual potentials, a cutoff of 600 eV or four k-points moved an element's in r²SCAN by under 1% on average. No larger cell was tried, and no second code has repeated a film.", "lab_check": "Against seven measured couplings of Zn, Ga and O in crystalline oxides and hydroxides, r²SCAN's median miss was 20%, which misses our bar of 15%, LAK's 20% and HSE06's 18%. r²SCAN's were 20 to 26% too small at three Ga, 43% at the one Zn, and up to 17% too large at three O. With semicore potentials, which we tried afterwards, its median miss was 18%. We found none at In or H, or in a film.", "series": "Quadrupole couplings: oxygen vacancies in amorphous InGaZnO₄ of low density (5.24 g/cm³)", "cell": {"name": "cell 8, site 117", "atoms_with_no_defect": "In24 Ga24 Zn24 O96", "side_Å": 13.34, "film's_density_g/cm³": 5.24}, "charge": "0", "metals_about_the_vacant_site_in_the_perfect_film": "InZn2", "atoms_within_4_Å_of_the_defect_or_described_below,_by_their_numbers_in_this_cell,_xyz_in_Å": "the vacant site: 0.00 0.00 0.00; Zn 62: -1.31 -0.84 0.13; In 4: 1.12 -1.21 -0.71; Zn 59: -0.72 1.96 -0.38; O 134: -2.42 -0.31 1.61; O 102: -2.38 -0.66 -1.79; O 123: 0.70 2.76 -1.34; O 93: 3.07 -0.99 0.07; O 89: 0.81 -3.22 0.01; O 141: -2.75 1.81 -0.64; O 77: -2.13 -2.63 -0.07; O 164: 2.82 1.21 -1.58; O 86: -1.15 3.33 0.91; O 82: 1.61 -1.77 -2.87; Zn 67: -3.63 0.89 0.84; In 16: 2.49 3.09 -0.31", "nuclei": [{"nucleus": "¹⁷O of atom 141", "is": "the most changed O within 4 Å", "neighbours_(and_how_many_O_each_metal_has)": "Zn at 1.95 Å (4 O), Zn at 1.96 Å (3 O), Zn at 2.05 Å (3 O), In at 2.13 Å (5 O)", "from_the_defect_Å": 3.35, "in_the_perfect_film": "Zn at 1.93 Å (4 O), Zn at 1.95 Å (4 O), In at 2.10 Å (5 O), Zn at 2.31 Å (4 O)", "moved_from_there_Å": 0.2, "in_the_perfect_film_in_r²SCAN": {"C_Q_MHz": 1.69, "η": 0.62}, "C_Q_MHz": {"r²SCAN": -1.58, "LAK": -1.61, "HSE06": -1.53}, "η": {"r²SCAN": 0.4, "LAK": 0.38, "HSE06": 0.45}}, {"nucleus": "¹¹⁵In of atom 4", "is": "a metal with a share of the trapped electrons", "neighbours": "O at 2.12, 2.16 and 2.28 Å; nearest metal Zn at 2.60 Å", "from_the_defect_Å": 1.79, "in_the_perfect_film": "O at 2.05, 2.13, 2.16, 2.20 and 2.30 Å; nearest metal Ga at 3.07 Å", "moved_from_there_Å": 0.35, "s_electrons_gained_in_r²SCAN": 0.19, "in_the_perfect_film_in_r²SCAN": {"C_Q_MHz": -77, "η": 0.7}, "C_Q_MHz": {"r²SCAN": -305, "LAK": -308, "HSE06": -324}, "η": {"r²SCAN": 0.45, "LAK": 0.44, "HSE06": 0.44}}], "other_atoms_within_4_Å": {"columns": "the atom (and its neighbours), its distance from the defect in Å, C_Q in MHz in the perfect film in r²SCAN, the same here in r²SCAN, LAK and HSE06, and η here in r²SCAN", "rows": ["Zn 62 (3 O) 1.56 53.1 26.0 26.5 27.4 0.51", "Zn 59 (3 O, was 4 O) 2.12 35.2 34.1 34.2 34.8 0.55", "O 134 (Zn3) 2.93 3.07 4.24 4.03 4.29 0.44", "O 102 (InGaZn2, was InGaZn) 3.05 5.07 -3.89 -3.75 -4.08 0.40", "O 123 (In2Zn) 3.15 6.03 6.48 6.20 6.64 0.23", "O 93 (In2Ga) 3.23 3.13 4.72 4.25 4.93 0.29", "O 89 (In3) 3.32 4.74 4.36 3.82 4.71 0.56", "O 77 (InGaZn) 3.39 5.25 4.87 4.53 5.07 0.73", "O 164 (InGa2) 3.45 5.36 -5.27 -5.03 -5.41 0.39", "O 86 (In2Zn) 3.64 2.58 2.25 2.07 2.35 0.41", "O 82 (InGa2) 3.73 6.37 6.01 5.57 6.24 0.20", "Zn 67 (3 O, was 4 O) 3.83 37.9 54.6 55.3 55.2 0.27", "In 16 (5 O, was 4 O) 3.98 -204 188 185 201 0.64"]}, "run_times": ["r²SCAN ground state, with core levels and field gradients, in VASP, 2 runs (167 to 168 atoms): 535 to 573 s each on 16 vCPUs (AMD EPYC).", "LAK ground state, with core levels and field gradients, in VASP (167 atoms): 699 s on 16 vCPUs (Intel Xeon).", "HSE06 ground state, with core levels and field gradients, in VASP (167 atoms): 1,911 s on 16 vCPUs (Intel Xeon)."]}